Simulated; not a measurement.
{"formula": "ScIn3S6", "space_group": "R3", "property": "Raman spectrum", "method": {"name": "harmonic modes at Γ, from force constants, Born charges and Raman tensors by perturbation theory in r²SCAN, with Placzek's formula for a powder's areas at 532 nm and 300 K, off resonance", "program": "The DFT code, with our own scripts for the modes, their symmetries and their areas", "known_error": "In our tests on 40 insulators, half of 110 measured Raman lines were met within 1.4%, and nine in ten within 7%; the line of largest area was the one that is measured strongest in 8 of 10 crystals (whose spectra we took from memory), and no efficiency was set against a measured one."}, "notes": ["Strongest means of largest area. Widths aren't calculated, and a narrow line may stand taller.", "Only a few kinds of bond are examined in naming a mode's motion, so it may also stretch others.", "The remaining notes are on the crystal's structure and ground state.", "The gap in r²SCAN is typically 20 to 30% too narrow, by our tests."], "caution": "Some of these results are doubtful; see the notes after them.", "structure": {"cell": {"a": 6.57, "c": 17.694}, "sites": [["Sc", "3a", 0, 0, 0], ["In", "3a", 0, 0, 0.2049], ["In", "3a", 0, 0, 0.4971], ["In", "3a", 0, 0, 0.7025], ["S", "9b", 0.0022, 0.701, 0.0978], ["S", "9b", 0.0077, 0.3085, 0.5984]], "relaxed_in": "r²SCAN", "starting_structure": "a calculated one from the Alexandria database"}, "values": {"lines_allowed_by_symmetry": 18, "strongest_line_cm-1": 224, "strongest_line_percent_of_area": 19, "strongest_line_efficiency_1e-9_per_cm_per_sr": 550, "total_efficiency_1e-9_per_cm_per_sr": 2800, "lines": [{"frequency_cm-1": 72, "symmetry": "A", "area_percent_of_strongest": 1, "kinetic_energy_and_motion": "In 88%"}, {"frequency_cm-1": 90, "symmetry": "E", "area_percent_of_strongest": 12, "kinetic_energy_and_motion": "In 88%"}, {"frequency_cm-1": 94, "symmetry": "A", "area_percent_of_strongest": 44, "kinetic_energy_and_motion": "In 70%, Sc 19%"}, {"frequency_cm-1": 115, "symmetry": "E", "area_percent_of_strongest": 5, "kinetic_energy_and_motion": "In 77%"}, {"frequency_cm-1": 145, "symmetry": "A", "area_percent_of_strongest": 6, "kinetic_energy_and_motion": "S 65%, In 33%"}, {"frequency_cm-1": 146, "symmetry": "E", "area_percent_of_strongest": 69, "kinetic_energy_and_motion": "S 95%"}, {"frequency_cm-1": 162, "symmetry": "E", "area_percent_of_strongest": 14, "kinetic_energy_and_motion": "S 67%, In 26%"}, {"frequency_cm-1": 200, "symmetry": "E", "area_percent_of_strongest": 38, "kinetic_energy_and_motion": "S 52%, Sc 30%, In 18%"}, {"frequency_cm-1": 201, "symmetry": "A", "area_percent_of_strongest": 10, "kinetic_energy_and_motion": "S 41%, In 35%, Sc 24%"}, {"frequency_cm-1": 224, "symmetry": "E", "area_percent_of_strongest": 100, "kinetic_energy_and_motion": "S 84%; stretches In–S"}, {"frequency_cm-1": 229, "symmetry": "A", "area_percent_of_strongest": 5, "kinetic_energy_and_motion": "S 73%, Sc 17%"}, {"frequency_cm-1": 257, "symmetry": "E", "area_percent_of_strongest": 19, "kinetic_energy_and_motion": "S 68%, Sc 25%; stretches In–S and Sc–S"}, {"frequency_cm-1": 262, "symmetry": "A", "area_percent_of_strongest": 28, "kinetic_energy_and_motion": "S 88%; stretches In–S"}, {"frequency_cm-1": 278, "symmetry": "E", "area_percent_of_strongest": 63, "kinetic_energy_and_motion": "S 92%; stretches In–S"}, {"frequency_cm-1": 289, "symmetry": "A", "area_percent_of_strongest": 10, "kinetic_energy_and_motion": "S 90%; stretches In–S"}, {"frequency_cm-1": 307, "symmetry": "A", "area_percent_of_strongest": 37, "kinetic_energy_and_motion": "S 89%; stretches In–S and Sc–S"}, {"frequency_cm-1": 337, "symmetry": "A", "area_percent_of_strongest": 50, "kinetic_energy_and_motion": "S 100%; stretches In–S"}, {"frequency_cm-1": 337, "symmetry": "E", "area_percent_of_strongest": 5, "kinetic_energy_and_motion": "S 91%; stretches In–S"}], "optical_modes_by_where_symmetry_allows_them": {"Raman and infrared": "9A + 9E"}, "mean_electronic_permittivity": 7.75}, "ground_state": {"method": "r²SCAN", "program": "dft", "energy_above_hull_meV_per_atom": 38, "magnetic_order": "none"}, "notes_on_the_results": {"notes": ["The line at 146 cm⁻¹ is 69% as strong as the strongest, so the calculation's error could make them change places.", "For the three strongest lines, the sites with at least 15% of the kinetic energy are: S2 (46%) and S1 (38%) in the E line at 224 cm⁻¹; S1 (54%) and S2 (41%) in the E line at 146 cm⁻¹; S1 (47%) and S2 (45%) in the E line at 278 cm⁻¹. An element's sites are numbered in the structure's order.", "With a least direct gap of only 2.02 eV in r²SCAN, the Raman strengths are rough, and in our test a gap of 1.2 eV gave ZnO the wrong strongest line. They grow fast as a gap narrows, so any error in the gap shows in them, and a laser of 2.33 eV that is near the real gap, or above it, gives other strengths, by resonance.", "Polar modes are given at their transverse frequencies, with only the Raman area that is scattered within about 15 cm⁻¹ of those. Their longitudinal and oblique waves scatter at other frequencies, up to 360 cm⁻¹, and are left out of the lines, the total and the shares.", "A separate calculation of its harmonic spectrum, by frozen waves, found no imaginary mode at its own wavevectors."]}, "run_times": {"this_property": ["r²SCAN DFPT Γ-point phonons, permittivity and Born charges with their ground state (10 atoms, 4×4×4 k-mesh, further k-points of its own for the field's response): 3.1 min on 4 vCPUs (Intel Xeon Platinum 8488C).", "r²SCAN DFPT Raman tensors and χ⁽²⁾ with their ground state (10 atoms, 4×4×4 k-mesh, 6×6×6 k-mesh for the density and further k-points of its own for the field's response): 2.8 min on 16 vCPUs (AMD EPYC).", "Together these used 57 vCPU-minutes."]}}